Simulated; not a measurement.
{"property": "XPS core-level shifts at a defect", "host": "Hf₀.₅Zr₀.₅O₂ in hafnia's polar orthorhombic form, with Hf and Zr in alternate (001) planes", "formula": "HfZrO4", "space_group": "Pc", "defect": "Al on a site of Zr next to W on a site of Hf", "symbol": "Al_Zr–W_Hf(+1)", "charge": 1, "series": ["Core-level shifts of Al in Hf₀.₅Zr₀.₅O₂ in hafnia's polar orthorhombic form, with Hf and Zr in alternate (001) planes", "Core-level shifts of W in Hf₀.₅Zr₀.₅O₂ in hafnia's polar orthorhombic form, with Hf and Zr in alternate (001) planes", "Core-level shifts of the host's atoms around a guest on a site of Zr next to W on a site of Hf in Hf₀.₅Zr₀.₅O₂ in hafnia's polar orthorhombic form, with Hf and Zr in alternate (001) planes"], "method": "Every value is calculated by DFT, and not measured, in the plane-wave PAW program VASP 6.6.1. The cell has 144 sites, on a lattice from r²SCAN in our DFT code, with one mean-value k-point, a cutoff of 410 eV and the PAW files Al_GW, Hf_sv_GW, O, W_sv and Zr_sv. The start is the lowest state of this charge in an earlier search of many sites, shapes and spins, in r²SCAN and HSE06. Its relaxation is in the meta-GGA r²SCAN, as a closed shell. That state's bonds, charges and core levels are used to choose at most three atoms, within 5.5 Å of the defect. On that structure, r²SCAN, the screened hybrid HSE06 and the GGA PBEsol give each one's binding energy as the difference of two total energies (ΔSCF), without and with a whole core hole. Its electron leaves the cell, the valence electrons relax, and the atoms and the other core electrons are held. The hole has no spin, and there is no spin–orbit coupling. Such an energy holds a constant of the PAW file, so only its shift is given, from a reference in the same supercell. Our own code aligns each cell with the perfect one by its far atoms' core levels, and takes out the potential of a charged defect's images, as Kumagai and Oba's point charges (Phys. Rev. B 89, 195205) in the crystal's calculated static permittivity. Bader charges are from critic2, with the smooth valence density summed in the whole density's basins, so they can differ from all-electron ones. The warm-ups start from neutral atoms' density, which in a charged cell draws a harmless warning from VASP's mixer (BRMIX).", "definitions": "A positive shift is to a higher binding energy. It's that between two peaks of one sample, with one Fermi level, in the limit of few defects. A defect that moves the Fermi level also moves all the peaks together, which isn't counted. A charged defect's own potential is counted, with no screening by free carriers or by a nearby defect of the other sign. The initial-state part is from the Kohn–Sham core level in the ground state, and the screening part is the rest, which is negative where the electrons screen the hole better than at the reference. The final state is the one that an SCF with a closed shell reached, and there are no satellites, widths or intensities. Few atoms lie beside a dilute defect, so a shift doesn't show that its peak could be seen. A small v is a vacancy.", "lab_check": "This method missed its lab check, whose mark was a mean miss of 25%. On 36 shifts of a host's atom with one or two known bonds changed, r²SCAN's mean miss was 0.63 eV, or 56% of the measured shifts' mean size (59% in HSE06 and 52% in PBEsol). Of the 34 that were measured at 0.3 eV or more, it gave 33 the right sign and 1 almost no shift, but it gave the smaller shift of Si–H in silicon the wrong sign. All are lines of O, C, Si, Ge or As, so no metal's line was checked, and none was measured at a lone defect in a bulk crystal. They are of the same bond at a surface, at an interface or in a film, where its strain, screening and charge differ. Our shift was too large in 13 of the 14 where our defect was charged (mostly O–H), and too small in 15 of the 22 where it was neutral. On 6 shifts between two forms of a guest, mostly in heavily doped or implanted samples, r²SCAN's mean miss was 2.55 eV (89%), with every sign right. Most of that miss is from two shifts in SiO₂ between forms of opposite charge, which it made about 2.5 times too large.", "known_error": "In our tests in r²SCAN, a cell about twice as large moved 35 shifts at 16 charged defects by a mean 0.02 eV (1.5% of their mean size) and at most 0.08, and 12 shifts at 6 neutral ones by a mean 0.04 eV (6%) and at most 0.15, at a deep defect in silicon. A cutoff of 600 eV with harder PAW files for the light elements moved 20 shifts by a mean 0.01 eV (0.7%). Like atoms' core levels in the perfect cells differ by up to 0.04 eV, and mostly by under 0.01, so a shift of under 0.1 eV means little. Searching 61 defects again, with three times the random moves, found a lower state at 7 of their 183 stable charges (4%).", "notes": ["In our tests on a few gas molecules, the frozen core of this PAW file for Al put two Al 2p shifts a mean 0.15 eV (12%) off all-electron ΔSCF's in PySCF."], "lines": [{"line": "Al 2p", "atom": "Al1", "which": "the defect's own Al", "neighbours_in_r²SCAN": "6 O at 1.90 to 2.10 Å", "Bader_charge_in_r²SCAN_e": 2.52, "against": "the line of Al_Hf(-1) in the same crystal", "shift_eV": {"r²SCAN": 0.09, "HSE06": 0.09, "PBEsol": 0.1}, "agreement_between_methods": "The three methods agree that it's within 0.1 eV of zero. They span 0.01 eV.", "parts_in_r²SCAN_eV": {"initial_state": 0.07, "screening": 0.02}, "alignment_and_images_included_in_r²SCAN_eV": 0.23, "reference_sites_in_r²SCAN": [{"neighbours": "6 O at 1.89 to 2.12 Å", "Bader_charge_e": 2.52}]}, {"line": "W 4f", "atom": "W2", "which": "the defect's own W", "neighbours_in_r²SCAN": "7 O at 1.85 to 2.24 Å", "Bader_charge_in_r²SCAN_e": 3.05, "against": "the line of W_Hf(+2) in the same crystal", "shift_eV": {"r²SCAN": -0.3, "HSE06": -0.32, "PBEsol": -0.29}, "agreement_between_methods": "The three methods agree on the sign. They span 0.03 eV, or 10% of their mean size.", "parts_in_r²SCAN_eV": {"initial_state": -0.33, "screening": 0.03}, "alignment_and_images_included_in_r²SCAN_eV": -0.25, "reference_sites_in_r²SCAN": [{"neighbours": "7 O at 1.84 to 2.19 Å", "Bader_charge_e": 3.06}]}, {"line": "O 1s", "atom": "O4", "which": "the O whose bonds the defect changes most, or one of several such, which is on or near a site of its own, 1.9 Å from the nearest part of the defect", "neighbours_in_r²SCAN": "1 W at 1.88 Å, 1 Zr at 2.11 Å and 1 Hf at 2.24 Å", "Bader_charge_in_r²SCAN_e": -1.15, "against": "the line of O on the same kind of site in the perfect crystal", "shift_eV": {"r²SCAN": 0.43, "HSE06": 0.44, "PBEsol": 0.39}, "shift_from_the_mean_line_of_all_its_sites_eV": {"r²SCAN": 0.64, "HSE06": 0.67, "PBEsol": 0.61}, "agreement_between_methods": "The three methods agree on the sign. They span 0.05 eV, or 12% of their mean size.", "parts_in_r²SCAN_eV": {"initial_state": 0.69, "screening": -0.26}, "alignment_and_images_included_in_r²SCAN_eV": 0.02, "reference_sites_in_r²SCAN": [{"is_this_atom's": true, "share": 0.25, "neighbours": "2 Hf at 2.12 to 2.24 Å and 2 Zr at 2.15 to 2.26 Å", "Bader_charge_e": -1.34, "shift_from_the_mean_eV": 0.21}, {"share": 0.25, "neighbours": "2 Hf at 2.13 to 2.25 Å and 2 Zr at 2.13 to 2.26 Å", "Bader_charge_e": -1.34, "shift_from_the_mean_eV": 0.23}, {"share": 0.25, "neighbours": "2 Hf at 2.04 to 2.13 Å and 1 Zr at 2.17 Å", "Bader_charge_e": -1.32, "shift_from_the_mean_eV": -0.22}, {"share": 0.25, "neighbours": "2 Zr at 2.04 to 2.16 Å and 1 Hf at 2.13 Å", "Bader_charge_e": -1.32, "shift_from_the_mean_eV": -0.22}]}], "structure_in_r²SCAN": {"shape": "One Al lies on a 7-fold site of Zr, with 6 O at 1.90 to 2.10 Å. One W lies on a 7-fold site of Hf, with 7 O at 1.85 to 2.24 Å. Those two atoms are 4.21 Å apart.", "largest_force_eV_per_Å": 0.03, "triplet_above_the_closed_shell_at_this_structure_and_k_point_eV": 3.34, "nearest_and_most_shifted_atoms": {"columns": "atom, x, y and z (Å from the defect's middle), Bader charge (e), and initial-state shift (eV; Al 2p, Hf 4f, O 1s, W 4f and Zr 3d) from its own site in the perfect crystal, or for one of the defect's own atoms from its reference", "rows": ["Al1 -1.602 -0.078 1.360 +2.52 +0.07", "W2 1.602 0.079 -1.360 +3.05 -0.33", "O3 0.728 -1.422 -1.984 -1.16 +1.41", "O4 0.485 1.151 -0.295 -1.15 +0.69", "O5 -1.999 -0.980 2.987 -1.41 -0.10", "O6 -0.597 -1.485 0.537 -1.41 -0.16", "O7 2.491 1.330 -2.550 -1.23 +0.96", "O8 2.048 -0.874 0.304 -1.23 +0.84", "O9 -3.160 -0.959 0.530 -1.39 -0.13", "O10 -2.218 1.224 -0.017 -1.41 -0.31", "O11 -0.130 0.961 2.278 -1.42 -0.15", "O12 3.271 -0.895 -1.993 -1.26 +0.65", "O13 -2.685 1.341 2.459 -1.38 -0.04", "O14 2.919 1.367 -0.116 -1.29 +0.24", "O15 -0.013 0.997 -2.617 -1.29 +0.26", "Hf16 -3.733 0.035 3.732 +2.66 -0.01", "Hf17 -1.124 -2.572 -1.214 +2.66 +0.29", "Zr18 1.166 -2.550 1.226 +2.68 +0.34"]}, "references": {"Al_Hf(-1)": "One Al lies on a 7-fold site of Hf, with 6 O at 1.89 to 2.12 Å.", "W_Hf(+2)": "One W lies on a 7-fold site of Hf, with 7 O at 1.84 to 2.19 Å."}, "primitive_cell_Å": ["0.0000 5.0511 0.0000", "-0.0077 0.0000 5.0781", "5.2654 0.0000 -0.0080"], "supercell_matrix": [[-2, 1, -1], [1, -2, -1], [-1, -2, 1]], "nearest_image_Å": 12.5}, "run_times": ["r²SCAN relaxation in VASP, with core levels and a triplet's single point, 3 runs (144 atoms): 996 to 1,243 s each on 16 vCPUs (AMD EPYC, Intel Xeon).", "r²SCAN relaxation of the perfect cell in VASP, with core levels (144 atoms): 748 s on 16 vCPUs (AMD EPYC).", "r²SCAN single point in VASP, and its Bader charges in critic2, 4 runs (144 atoms): 243 to 316 s each on 16 vCPUs (AMD EPYC, Intel Xeon).", "r²SCAN single points without a core hole and with each, in VASP, from a semilocal warm-up, 4 runs (144 atoms): 366 to 1,624 s each on 16 vCPUs (AMD EPYC, Intel Xeon).", "HSE06 single point without a core hole, in VASP, from a semilocal warm-up, 4 runs (144 atoms): 1,276 to 1,790 s each on 16 vCPUs (AMD EPYC, Intel Xeon).", "HSE06 single point with a core hole, in VASP, from a semilocal warm-up, 9 runs (144 atoms): 953 to 1,803 s each on 16 vCPUs (AMD EPYC, Intel Xeon).", "PBEsol single points without a core hole and with each, in VASP, from a semilocal warm-up, 4 runs (144 atoms): 247 to 532 s each on 16 vCPUs (AMD EPYC, Intel Xeon).", "PBEsol single point without a core hole, in VASP, from a semilocal warm-up (144 atoms): 122 s on 16 vCPUs (AMD EPYC)."]}